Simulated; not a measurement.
{"formula": "SrMgH4", "space_group": "Cmc2_1", "property": "dielectric response", "method": {"name": "r²SCAN perturbation theory, at 0 K", "program": "dft", "known_error": "In our tests against measurements, in r²SCAN, electronic permittivities of main-group and closed-shell compounds were typically 4% too high (65 crystals), and static ones under 20 were 4% off (85, mostly measured at room temperature)."}, "notes": ["The indices and the reflectance, at normal incidence, hold well below the gap and above the vibrations, and the polarisability is by Clausius and Mossotti's relation. A single permittivity is a mean over directions, and the single index and the reflectance follow from the mean electronic permittivity. The principal indices are listed lowest first, and the birefringence is their spread.", "Tensors have x along a and y in the plane of a and b, and a Born tensor is that of the atom at its site's listed position, with a row for each direction of the field. An element's sites are numbered in the structure's order.", "The listed frequencies are harmonic, at Γ and transverse, with each degenerate set given once. Stability away from Γ wasn't calculated.", "The static permittivity is for a cell that keeps its shape, so it leaves out any part from a piezoelectric strain.", "The remaining notes are on the crystal's structure and ground state.", "The gap in r²SCAN is typically 20 to 30% too narrow, by our tests."], "caution": "The crystal's structure or ground state is in some doubt; see the notes after the results.", "structure": {"cell": {"a": 3.956, "b": 13.513, "c": 5.562}, "sites": [["Sr", "4a", 0, 0.1515, 0], ["Mg", "4a", 0, 0.4153, 0.0444], ["H", "4a", 0, 0.0752, 0.5733], ["H", "4a", 0, 0.3, 0.2464], ["H", "4a", 0, 0.3338, 0.7682], ["H", "4a", 0, 0.4616, 0.3858]], "relaxed_in": "r²SCAN", "starting_structure": "a calculated one from the Materials Project"}, "values": {"static_permittivity": 12.2, "electronic_permittivity": 3.8, "ionic_permittivity": 8.44, "refractive_index": 1.95, "principal_refractive_indices": [1.937, 1.954, 1.956], "birefringence": 0.02, "reflectance_below_the_gap": 0.104, "electronic_polarisability_Å3_per_formula_unit": 8.57, "static_permittivity_tensor": [[9.65, 0, 0], [0, 16.6, 0], [0, 0, 10.4]], "electronic_permittivity_tensor": [[3.83, 0, 0], [0, 3.82, 0], [0, 0, 3.75]], "born_charges_e": [{"site": "Sr", "mean": 2.16, "tensor": [[2.24, 0, 0], [0, 2.13, 0.07], [0, 0.03, 2.1]]}, {"site": "Mg", "mean": 1.72, "tensor": [[1.77, 0, 0], [0, 1.63, 0.01], [0, -0.04, 1.77]]}, {"site": "H1", "mean": -0.98, "tensor": [[-1.2, 0, 0], [0, -0.82, -0.12], [0, -0.05, -0.91]]}, {"site": "H2", "mean": -0.97, "tensor": [[-0.94, 0, 0], [0, -1.01, -0.01], [0, -0.12, -0.95]]}, {"site": "H3", "mean": -0.96, "tensor": [[-0.93, 0, 0], [0, -0.94, 0], [0, -0.02, -1.03]]}, {"site": "H4", "mean": -0.97, "tensor": [[-0.94, 0, 0], [0, -0.99, -0.12], [0, -0.08, -0.97]]}], "infrared_active_frequencies_cm-1": [84, 87, 173, 185, 186, 236, 252, 533, 583, 584, 656, 657, 690, 738, 756, 761, 853, 891, 922, 992, 1073, 1119, 1244, 1253, 1259, 1367, 1431], "permittivity_that_each_adds": [1.68, 0.29, 0.81, 0.06, 0.15, 0.11, 0.12, 0.4, 0.88, 0.66, 1.47, 0.02, 0.72, 0.33, 0.03, 0.07, 0.16, 0.02, 0.19, 0.01, 0.0, 0.12, 0.02, 0.03, 0.06, 0.02, 0.01], "other_optical_frequencies_cm-1": [105, 200, 726, 751, 868, 1238], "highest_polar_longitudinal_frequency_cm-1": 1444}, "ground_state": {"method": "r²SCAN", "program": "dft", "energy_above_hull_meV_per_atom": 0, "magnetic_order": "none"}, "notes_on_the_results": {"notes": ["Of the 8.44 that the ions add to the mean permittivity, 1.68 comes from the vibration at 84 cm⁻¹ (kinetic energy 80% Sr and 16% Mg), 1.47 from that at 656 cm⁻¹ (96% H) and 0.88 from that at 583 cm⁻¹ (91% H). The polar vibrations' mean frequency, weighted by what each adds and taken over inverse squares, is 161 cm⁻¹.", "The lowest optical vibration's kinetic energy is 80% Sr and 16% Mg, and the highest one's 100% H.", "The remaining notes are on the crystal's structure and ground state.", "Learned potentials relaxed some other structures of this formula and put them higher, and DFT didn't calculate them, so one may still be lower."]}, "run_times": {"this_property": ["r²SCAN DFPT Γ-point phonons, permittivity and Born charges with their ground state (12 atoms, 72 k-points, further k-points of its own for the field's response): 15 s on 16 vCPUs (AMD EPYC)."]}}